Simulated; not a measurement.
{"formula": "K2Ti2O5", "space_group": "C2/m", "property": "Bader charges", "method": {"name": "r²SCAN, with Bader's analysis of the density", "program": "our DFT code", "known_error": "In our tests on over 100 crystals, our DFT code's and VASP's mean charges of an element differed by 0.01 e in the median, and by about 0.3 e at most, in perchlorates, where our DFT code's match a calculation with all the electrons."}, "notes": ["Sites are numbered by element in the order of the structure's list, and are given only where an element's atoms differ by 0.05 e or more.", "A Bader charge is not an oxidation state: in a salt it's usually smaller, and in an alloy it also counts how the atoms share the space.", "Our own script averages the atoms' charges, and gives any maximum of the density on a bond between two like atoms of a non-metal or metalloid to those atoms.", "The remaining notes are on the crystal's structure and ground state.", "In a wide-gap oxide of Ti, V, Nb, Ta, Mo or W, the gap in r²SCAN is typically 0 to 15% below the measured edge of absorption, by our tests."], "values": {"mean_charges_e": {"K": 0.86, "Ti": 2.24, "O": -1.24}, "charges_of_unlike_sites_e": {"O1": -1.27, "O2": -1.17, "O3": -1.3}, "mean_basin_volumes_Å3": {"K": 19.9, "Ti": 7.8, "O": 16.9}}, "structure": {"cell": {"a": 11.369, "b": 3.782, "c": 6.619, "beta": 99.8}, "sites": [["K", "4i", 0.4042, 0, 0.6511], ["Ti", "4i", 0.1476, 0, 0.9066], ["O", "2a", 0, 0, 0], ["O", "4i", 0.1255, 0, 0.6443], ["O", "4i", 0.3226, 0, 0.014]], "relaxed_in": "r²SCAN", "starting_structure": "a calculated one from the Materials Project"}, "ground_state": {"method": "r²SCAN", "program": "our DFT code", "energy_above_hull_meV_per_atom": 0, "magnetic_order": "none"}, "run_times": {"this_property": ["Our DFT code, r²SCAN single point with Bader charges (9 atoms, 288 k-points): 14 s on 4 vCPUs (AMD EPYC)."]}}